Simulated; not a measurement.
{"formula": "SnTe", "space_group": "Pnma", "property": "point defect", "of": {"defect": "O on Te's site"}, "method": {"name": "r²SCAN+rVV10 supercell at one k-point, searched from several starting structures in PBEsol, corrected for its size, and set against HSE06's band edges", "program": "VASP 6.6.1, with our DFT code for the band edges and the permittivity, and pydefect 0.10.1 for the correction", "known_error": "This sort of defect wasn't checked systematically, but donors' levels deeper than 0.1 eV were 0.4 eV from measured ones on average, and anion vacancies' 0.6 eV; formation energies were 0.5 eV off for Schottky and Frenkel pairs, nearly all in halides, and a like calculation of neutral oxygen vacancies was 0.8 eV off."}, "notes": ["Charges from +2 to −2 were calculated, in a supercell of 48 atoms whose images lie 9.5 Å apart. There, at one mean-value k-point, away from Γ, VASP relaxed 17 defect structures with PBEsol, and then, with r²SCAN+rVV10, the best at each charge that the defect held. A relaxation stops, often at its first step in the second functional, once it is predicted to gain under 4 meV more in the first or 8 meV in the second, and that gain is counted. One that runs out of steps may have up to 50 meV left. The size correction (after Kumagai and Oba) uses a static permittivity of 26 to 54 by axis.", "O₂ is taken as no richer than at 1000 K and 1 bar, and all else is at 0 K.", "An electron that might trap itself beside it wasn't sought. Only the nearest neighbours are listed, so longer bonds may be left out."], "caution": "Some of these results are doubtful; see the notes after them.", "values": {"host_band_gap_eV": 0.47, "stable_charges": [0], "transition_levels": [], "formation_energy_with_fermi_level_at_valence_band_top_eV": {"0": 1.1, "-2": 2.64}, "formation_energy_with_fermi_level_in_mid_gap_eV": 1.1, "growth_for_these_energies": {"favours_the_defect": "most", "chemical_potentials_from_elements_at_0_K_eV": {"O": -2.93, "Te": -0.54}, "in_equilibrium_with": ["elemental Sn", "solid SnO₂ from the Materials Project"]}}, "structure": {"cell": {"a": 12.256, "b": 4.429, "c": 4.748}, "sites": [["Sn", "4c", 0.12, 0.25, 0.0922], ["Te", "4c", 0.358, 0.25, 0.0112]], "relaxed_in": "r²SCAN+rVV10", "starting_structure": "a calculated one from the Open Quantum Materials Database"}, "ground_state": {"method": "r²SCAN+rVV10", "program": "our DFT code", "energy_above_hull_meV_per_atom": 13, "magnetic_order": "none"}, "notes_on_the_results": {"notes": ["Aligned by the mean electrostatic potential, HSE06's valence-band top lies 0.11 eV below r²SCAN+rVV10's, and its conduction-band bottom 0.08 eV above r²SCAN+rVV10's, whose gap is 0.28 eV with the supercell's settings. These values leave out spin–orbit coupling, which narrows the ground state's gap by 0.08 eV. Unless it is said below, a deep level stays put while those edges move, so its depth changes by that edge's shift.", "The defect is neutral at every Fermi level, with no level in the gap. No negative state was found to be stable in the gap (though the crossing (0/−2) lies only 0.30 eV inside the conduction band).", "At a charge of 0, it has 3 Sn at 2.16 to 2.19 Å, where Te had 5 Sn at 2.94 to 3.55 Å (of which 2 Sn are now 4.14 to 4.20 Å away), and lies 0.8 Å off the site.", "At a charge of −2 it or the atoms near it can rearrange, but the best such structure that was found misses being stable by 0.60 eV where it comes nearest: it has 3 Sn at 2.10 to 2.17 Å, where Te had 5 Sn at 2.94 to 3.55 Å (of which 2 Sn are now 3.89 to 4.23 Å away), and lies 1.0 Å off the site, and 2 Sn atoms have moved 1.0 Å towards the defect's site.", "With the Fermi level at the valence-band top, the formation energy is 2.89 eV at a charge of +2 and 3.21 eV at +1. By these runs those charges are never stable, and in a larger cell the defect may not keep them.", "The remaining notes are on the crystal's structure and ground state.", "The crystal lies 13 meV per atom above another structure of this formula, a measured one (COD 4031692) in space group Fm-3m.", "In r²SCAN+rVV10, a gap as narrow as this crystal's is often half the real one, or less."]}, "run_times": {"this_property": ["Our DFT code, r²SCAN single point, 2 runs (8 atoms): 8 s (40 k-points) and 15 s (168 k-points) on 4 vCPUs (AMD EPYC).", "Our DFT code, r²SCAN single point with band energies (8 atoms, 100 k-points, bands at 121 k-points): 8 s on 16 vCPUs (AMD EPYC).", "Our DFT code, r²SCAN single point with band energies, 4 runs (8 atoms): from 10 s (72 k-points, bands at 4 k-points) to 14 s (100 k-points, bands at 10 k-points) on 4 vCPUs, summing to 48 s.", "Our DFT code, HSE06 single point with band energies (8 atoms, 72 k-points, bands at 8 k-points): 3.0 min on 16 vCPUs (AMD EPYC).", "Our DFT code, r²SCAN DFPT Γ-point phonons, permittivity and Born charges with their ground state (8 atoms, 168 k-points, further k-points of its own for the field's response): 1.7 min on 16 vCPUs (AMD EPYC).", "pydefect, finite-size charge corrections, 17 runs: 2 to 4 s each on 4 vCPUs (Intel Xeon), summing to 53 s.", "Its runs, timed or not, include those on the perfect crystal, and any on an element, but not those behind its hull of competing phases."]}}